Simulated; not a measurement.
{"formula": "C24H16Cu4N30", "space_group": "P-1", "property": "band gap", "method": {"name": "HSE06, without phonons or spin–orbit coupling", "program": "dft", "known_error": "In our tests on 44 magnetic insulators of 3d metals, HSE06 missed the measured gap, mostly an edge of absorption, by 0.7 eV on average, and was usually too wide."}, "notes": ["The least direct gap is taken within one spin.", "Coordinates of k are in the reciprocal axes of the conventional cell.", "The remaining notes are on the crystal's structure and ground state.", "r²SCAN makes azides too stable beside N₂. So an azide can seem stable though the real one would release energy by giving off N₂.", "r²SCAN+rVV10 can choose the wrong magnetic order, or give one to a crystal that really has none."], "caution": "The crystal's structure or ground state is in some doubt; see the notes after the results.", "structure": {"cell": {"a": 7.861, "b": 9.385, "c": 11.688, "alpha": 72.43, "beta": 84.32, "gamma": 75.16}, "sites": [["Cu", "2i", 0.0339, 0.0494, 0.3639], ["Cu", "2i", 0.3278, 0.9263, 0.8165], ["C", "2i", 0.0257, 0.1126, 0.8971], ["C", "2i", 0.0334, 0.3769, 0.7551], ["C", "2i", 0.085, 0.2172, 0.7881], ["C", "2i", 0.1012, 0.4598, 0.6488], ["C", "2i", 0.1311, 0.8667, 0.0342], ["C", "2i", 0.2193, 0.3816, 0.5791], ["C", "2i", 0.2722, 0.2222, 0.6208], ["C", "2i", 0.2954, 0.7449, 0.0587], ["C", "2i", 0.3492, 0.6488, 0.1718], ["C", "2i", 0.3664, 0.432, 0.9136], ["C", "2i", 0.4298, 0.3371, 0.0244], ["C", "2i", 0.4794, 0.4405, 0.8143], ["N", "2i", 0.0284, 0.7417, 0.8555], ["N", "2i", 0.0397, 0.3158, 0.0567], ["N", "2i", 0.1075, 0.7978, 0.7676], ["N", "2i", 0.15, 0.9076, 0.5142], ["N", "2i", 0.146, 0.9797, 0.9342], ["N", "2i", 0.1915, 0.9332, 0.2676], ["N", "2i", 0.2083, 0.1427, 0.7231], ["N", "2i", 0.2288, 0.2449, 0.325], ["N", "2i", 0.2656, 0.7934, 0.5205], ["N", "2i", 0.3092, 0.9681, 0.2017], ["N", "2i", 0.3772, 0.686, 0.5252], ["N", "2i", 0.3774, 0.185, 0.3191], ["N", "2i", 0.4062, 0.7486, 0.9619], ["N", "2i", 0.4247, 0.9915, 0.1345], ["N", "2i", 0.4711, 0.8782, 0.6815], ["H", "2i", 0.055, 0.5641, 0.1878], ["H", "2i", 0.061, 0.5843, 0.6223], ["H", "2i", 0.2301, 0.4945, 0.9078], ["H", "2i", 0.2758, 0.4415, 0.4962], ["H", "2i", 0.2626, 0.6511, 0.2491], ["H", "2i", 0.3696, 0.1548, 0.5733], ["H", "2i", 0.345, 0.3275, 0.1038], ["H", "2i", 0.4349, 0.5136, 0.7261]], "relaxed_in": "r²SCAN+rVV10", "starting_structure": "a measured one from the Crystallography Open Database"}, "values": {"band_gap_eV": 1.99, "gap_type": "between opposite spins", "valence_top_at": "zone-boundary point k = (0.5, 0, 0)", "conduction_bottom_at": "zone-boundary point k = (0, 0, 0.5)", "least_direct_gap_eV": 2.05, "least_direct_gap_at": "zone-boundary point k = (0.5, 0.5, 0)", "sizes_of_the_largest_moments_within_atomic_spheres_μB": {"Cu": 0.7}}, "ground_state": {"method": "r²SCAN+rVV10", "program": "dft", "energy_above_hull_meV_per_atom": 385, "band_gap_eV": 0.82, "magnetic_order": "ferromagnetic", "kind_of_order_is_decided_in_this_method": false}, "notes_on_the_results": {"notes": ["The valence top is in the majority spin, and the conduction bottom in the other.", "The remaining notes are on the crystal's structure and ground state.", "Its volume ends 6% smaller than in the measured structure from which it began. The calculation leaves out thermal and zero-point expansion.", "The magnetic order is undecided, since the lowest states are too close to rank with confidence."]}, "run_times": {"this_property": ["HSE06 single point with band energies (74 atoms, 12 k-points, bands at 9 k-points, spin-polarised): 85 s on 32 vCPUs (AMD EPYC)."]}}